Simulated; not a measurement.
{"material": "A free film of cubic (fluorite, Fm-3m) CeO2 with (110) faces, 7 layers of cations thick, at its crystal's own lattice, bare", "series": ["A free film of cubic (fluorite, Fm-3m) CeO2 with (110) faces, at its crystal's own lattice, bare. What changes is the thickness."], "method": "Plane-wave PAW DFT in VASP 6.6.1, with static nuclei and a 600 eV cutoff, on a neutral periodic film of Ce14O28 with 14 Å of vacuum and a dipole correction. It was cut from the crystal's r²SCAN+rVV10 structure (indexed on a cell of 5.427, 5.427 and 5.427 Å at 90.0°, 90.0° and 90.0°), with a face of 5.427 × 7.675 Å at 90.0°. Energies are on a 2×1 k-mesh that is shifted off Γ. Levels are on a 2×2 one with Γ, which can miss a band's edge, and so are HSE06's energies, as differences from r²SCAN+rVV10's. One-shot HSE06 is HSE06's energy and levels on r²SCAN+rVV10's orbitals, without self-consistency. There is no vibrational energy, substrate or electrode. The learned potential PET-MAD, with an electrostatic term of ours, relaxed 239 arrangements of a face on 1 cut between the layers of cations, with the inside held, and then 10 whole films. It also relaxed 1 start made from the forms that like films take at another thickness or strain, in a smaller cell or in a like compound. With steps from PET-MAD, r²SCAN+rVV10 relaxed 1 structure. No larger cell was searched, and no other phase unless this film or a like one fell into it. Every atom was free, with no symmetry. The other functionals' values are single points on that structure and on its crystal's. By our own marks, a film keeps its phase if at most a twentieth of its middle layers' bonds break, as few are new, and as vectors they lie within 0.35 Å of the crystal's on average. A bond that moves by over 1.2 Å counts as broken.", "known_errors": ["r²SCAN+rVV10's bare surface energies, as means over Wulff shapes, against 17 measured on oxides, nearly all by calorimetry on powders: 28% off on average (our mark is 25%), and 7 are too large in size; the changes between them are 79% off (mark 50%), and 37 of 49 go the right way. This missed our marks. The measurements disagree too: monoclinic ZrO2 has 3.45 J/m² by its heat of solution (Radha et al., 2009), and 1.93 by that of adsorbing water (Drazin and Castro, 2015).", "r²SCAN+rVV10's shifts of the outer atoms, against 18 from diffraction on TiO2, Al2O3, MgO and ZnO: 64% off on average (our mark is 40%), and 12 are too large in size; 16 of 18 have the right sign. This missed our marks.", "The crystals' ionisation energies in HSE06, one-shot or self-consistent, against 9 from photoemission on oxides and GaN: 7% off on average (our mark is 10%), and 3 are too large in size; the changes between them are 71% off (mark 50%), and 24 of 27 go the right way. This missed our marks.", "A search with twice the effort, from another seed, found a lower form, by over 0.02 J/m², in 0 of 40 bare films that keep their phase. The largest gain was 0.00 J/m², or 0% of their mean surface energy.", "The records give the forms so found, but a film with no such start may have missed as much.", "In PBEsol, Quantum ESPRESSO's energies for each area differ from VASP's by 1.1% on average, in 82 of our bare films.", "On average over the 20 of our bare CeO2 films that had both, one-shot HSE06 differs from self-consistent HSE06 by 1.1% in the energy for each area, -0.05 eV (-0.7%) in the ionisation energy and +1.02 eV (+32.1%) in the gap."], "thickness_at_the_crystal's_density_nm": 1.34, "r²SCAN+rVV10_phase": "Of the 80 bonds that its middle has as cut, it has broken 0, and it has made 0 new. As vectors they lie 0.06 Å from the crystal's. The coordination there is 8.0. So it keeps its phase.", "energies": {"about": "The film's energy over that of its crystal, for the area of its two faces, so it's their mean.", "surface_energy_J_per_m2": {"r²SCAN+rVV10": 1.439, "r²SCAN": 1.222, "PBEsol": 1.159, "LDA": 1.347, "one-shot HSE06": 1.168, "HSE06": 1.176, "spread_as_percent_of_the_main_value": 19}, "the_compound's_usual_phase": "cubic (fluorite, Fm-3m)", "the_film's_energy_over_that_phase's_crystal_meV_per_cation": {"r²SCAN+rVV10": 534.4, "r²SCAN": 453.8, "PBEsol": 430.6, "LDA": 500.3, "one-shot HSE06": 433.6, "HSE06": 436.7}}, "r²SCAN+rVV10_stress": {"about": "The film's stress beyond its crystal's, as the mean of its two faces. It's positive where a face would shrink, and x is along the cell's first axis.", "surface_stress_N_per_m": {"xx": -0.5, "yy": 3.64, "xy": 0.01}}, "levels_eV": {"the_top's_vacuum_over_the_bottom's": {"r²SCAN+rVV10": 0.0, "r²SCAN": 0.0, "PBEsol": 0.0, "LDA": 0.0, "HSE06": 0.0}, "about_the_edges": "Against the vacuum beside each face. The film's own edges are its last filled and first empty levels, wherever in the film they lie. The crystal's edges are those of the bulk, placed by the mean potential at the middle layers' cations, so they leave out surface states and confinement.", "the_film's_own_edges": {"r²SCAN+rVV10": {"top": {"ionisation_energy": 5.08, "electron_affinity": 3.32}, "bottom": {"ionisation_energy": 5.09, "electron_affinity": 3.32}, "gap": 1.77}, "one-shot HSE06": {"top": {"ionisation_energy": 5.65, "electron_affinity": 1.6}, "bottom": {"ionisation_energy": 5.65, "electron_affinity": 1.61}, "gap": 4.05}, "HSE06": {"top": {"ionisation_energy": 5.62, "electron_affinity": 2.61}, "bottom": {"ionisation_energy": 5.62, "electron_affinity": 2.61}, "gap": 3.01}}, "the_crystal's_edges": {"r²SCAN+rVV10": {"top": {"ionisation_energy": 5.5, "electron_affinity": 3.32}, "bottom": {"ionisation_energy": 5.5, "electron_affinity": 3.32}, "gap": 2.18}, "one-shot HSE06": {"top": {"ionisation_energy": 6.03, "electron_affinity": 1.6}, "bottom": {"ionisation_energy": 6.03, "electron_affinity": 1.6}, "gap": 4.44}, "HSE06": {"top": {"ionisation_energy": 6.11, "electron_affinity": 2.61}, "bottom": {"ionisation_energy": 6.11, "electron_affinity": 2.62}, "gap": 3.5}}}, "r²SCAN+rVV10_structure": {"about": "Coordinations are Hoppe's effective ones, with their weighted bond lengths. An anion's charge is Bader's, with its hydrogens'. A face's anions are those down to 1.2 Å under its outer layer of cations.", "space_group_within_0.05_A": "Pmmm", "its_cut_leaves_two_like_faces": true, "the_crystal": {"coordination": 8.0, "bond_A": 2.35, "bader_charge_e": 2.38, "anions": ["8 O on 4 cations at 2.35 Å, -1.19 e"]}, "layers_of_cations_from_the_top": {"coordination": [5.9, 7.9, 8.0, 8.0, 8.0, 7.9, 5.9], "bond_A": [2.274, 2.352, 2.348, 2.353, 2.348, 2.352, 2.274]}, "spacings_between_them_A": [1.667, 2.037, 1.891, 1.891, 2.037, 1.667], "their_changes_from_the_crystal's_percent": [-13.1, 6.2, -1.4, -1.4, 6.2, -13.1], "each_face's_anions_and_any_foreign_ones_inside": {"top": ["4 O on 3 cations at 2.31 Å"], "bottom": ["4 O on 3 cations at 2.31 Å"]}, "cell_A": [[5.427, 0.0, 0.0], [0.0, 7.675, 0.0], [0.0, 0.0, 25.5]], "fractional_positions": {"O": "0.7633 0.7500 0.7245; 0.7632 0.2500 0.7245; 0.2373 0.2498 0.7244; 0.2373 0.7498 0.7244; 0.7507 0.0000 0.6506; 0.7507 0.5000 0.6506; 0.2482 0.9999 0.6506; 0.2482 0.4999 0.6506; 0.7502 0.2500 0.5754; 0.7502 0.7500 0.5754; 0.2493 0.7500 0.5754; 0.2493 0.2500 0.5754; 0.2492 0.0000 0.5000; 0.7494 0.5001 0.5000; 0.2492 0.5001 0.5000; 0.7494 0.0001 0.5000; 0.2492 0.2502 0.4246; 0.2492 0.7502 0.4246; 0.7501 0.7501 0.4246; 0.7501 0.2501 0.4246; 0.2481 0.5002 0.3494; 0.2481 0.0002 0.3494; 0.7507 0.0003 0.3493; 0.7507 0.5003 0.3493; 0.2369 0.7503 0.2755; 0.2369 0.2504 0.2755; 0.7628 0.2503 0.2755; 0.7628 0.7504 0.2755", "Ce": "0.9998 0.9999 0.7194; 0.9998 0.4999 0.7194; 0.4996 0.7499 0.6540; 0.4996 0.2499 0.6540; 0.9996 0.0000 0.5742; 0.9996 0.5000 0.5742; 0.4995 0.2501 0.5000; 0.4995 0.7501 0.5000; 0.9995 0.5001 0.4258; 0.9995 0.0001 0.4258; 0.4996 0.2503 0.3459; 0.4995 0.7503 0.3459; 0.9996 0.0004 0.2806; 0.9996 0.5004 0.2806"}}, "run_times": ["a crystal's r²SCAN+rVV10 relaxation in VASP, with steps from PET-MAD (12 atoms): 352 s on 16 vCPUs (AMD EPYC).", "a search of the faces with the learned potential PET-MAD, 2 runs (42 atoms): 164 to 312 s each on 16 vCPUs (AMD EPYC, Intel Xeon).", "a film's r²SCAN+rVV10 relaxation in VASP, with steps from PET-MAD (42 atoms): 454 s on 16 vCPUs (Intel Xeon).", "relaxations with the learned potential PET-MAD (42 atoms): 32 s on 8 vCPUs (AMD EPYC).", "a film's single points in VASP, in r²SCAN+rVV10, r²SCAN, PBEsol and the LDA, with Bader's charges by critic2 (42 atoms): 925 s on 16 vCPUs (AMD EPYC).", "a film's one-shot HSE06 single point in VASP, after one in r²SCAN+rVV10 (42 atoms): 713 s on 16 vCPUs (AMD EPYC).", "a film's HSE06 single point in VASP, after one in r²SCAN+rVV10 (42 atoms): 4,094 s on 32 vCPUs (AMD EPYC).", "a crystal's single points in VASP, in r²SCAN+rVV10, r²SCAN, PBEsol and the LDA, with Bader's charges by critic2 (12 atoms): 156 s on 8 vCPUs (AMD EPYC).", "a crystal's one-shot HSE06 single point in VASP, after one in r²SCAN+rVV10, 2 runs (12 atoms): 147 to 158 s each on 8 vCPUs (AMD EPYC).", "a crystal's HSE06 single point in VASP, after one in r²SCAN+rVV10 (12 atoms): 1,293 s on 16 vCPUs (AMD EPYC).", "a crystal's single points in VASP, in r²SCAN+rVV10, r²SCAN, PBEsol and the LDA, with Bader's charges by critic2 (12 atoms): 230 s on 16 vCPUs (AMD EPYC).", "a crystal's HSE06 single point in VASP, after one in r²SCAN+rVV10 (12 atoms): 1,043 s on 32 vCPUs (AMD EPYC)."]}